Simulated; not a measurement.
{"formula": "Ta3Mn7FeAl", "space_group": "P3m1", "property": "magnetic ground state among collinear orders", "method": {"name": "r²SCAN", "program": "dft", "known_error": "On metals of V to Ni other than oxides and halides in our tests, it told rightly whether a magnet has a net moment or is an antiferromagnet in 82 of 96, made strong magnets' net moments 14% too large on average, and gave moments to 13 of 22 that have no magnetic order. Its competing phases and elements may have used any of our builds. Put on one zero, their energies agreed within 0.13 meV per atom in nine of ten, but about one magnetic run in fifty ended in another state."}, "notes": ["The moments are spins alone, and a site's is that within a sphere whose radius is about 0.4 of its atom's shortest bond.", "A label such as Ta1 counts that element's sites, in the structure's order.", "The values with spin–orbit coupling rest on a further run, with no atom moved and the spins started along c. All the others leave it out.", "r²SCAN puts the magnetic metals Cr, Fe and Co too low in energy beside many of their compounds, so one that has been made can seem unstable, most of all where that element is among its competing phases.", "Plain r²SCAN's moments in the antiferromagnetic metals that we tested were about right where the measured ones are large, but 1 to 2 μB too high where those are about 2 μB or less. Plain r²SCAN also gives moments, small or large, to many metals that have no magnetic order."], "caution": "Some of these results are doubtful; see the notes after them.", "values": {"magnetic_order": "antiferromagnetic", "kind_of_order_is_decided_in_this_method": true, "net_moment_μB_per_formula_unit": 0.0, "site_moments_μB": {"Ta1": [0.06, -0.06], "Ta2": [0.05, -0.05], "Ta3": [0.06, -0.06], "Mn1": [2.51, -2.51], "Mn2": [2.37, -2.37, 2.32, -2.32], "Mn3": [2.32, -2.32, 2.28, -2.28], "Fe": [1.94, -1.94]}, "with_spin_orbit": {"sizes_of_spin_moments_μB": {"Mn": {"from": 2.28, "to": 2.51}, "Fe": 1.93}}, "without_it_on_the_same_k_points": {"sizes_of_spin_moments_μB": {"Mn": {"from": 2.28, "to": 2.51}, "Fe": 1.93}}, "list_of_orders": [{"order": "the ground state's order (spins opposed in 2/3 of the Mn2–Mn2 pairs at 2.36 Å, none of the Fe–Mn2 pairs at 2.42 Å, all of the Mn1–Mn2 pairs at 2.44 Å and all of the Fe–Mn3 pairs at 2.45 Å)", "energy_meV_per_magnetic_atom": -111}, {"order": "spins opposed in 2/3 of the Mn2–Mn2 pairs at 2.36 Å, 1/3 of the Fe–Mn2 pairs at 2.42 Å, 1/3 of the Mn1–Mn2 pairs at 2.44 Å and 2/3 of the Fe–Mn3 pairs at 2.45 Å", "energy_meV_per_magnetic_atom": -57}, {"order": "spins opposed in none of the Mn2–Mn2 pairs at 2.36 Å, none of the Fe–Mn2 pairs at 2.42 Å, all of the Mn1–Mn2 pairs at 2.44 Å and all of the Fe–Mn3 pairs at 2.45 Å", "energy_meV_per_magnetic_atom": -49}, {"order": "Fe opposed to Mn (spins opposed in none of the Mn2–Mn2 pairs at 2.36 Å, all of the Fe–Mn2 pairs at 2.42 Å, none of the Mn1–Mn2 pairs at 2.44 Å and all of the Fe–Mn3 pairs at 2.45 Å) (1.4 to 2.1 μB on Mn and 2.3 μB on Fe)", "energy_meV_per_magnetic_atom": -0.7}, {"order": "parallel spins on Mn1, Mn2, Mn3 and Fe with Ta1 opposed (1.3 to 1.9 μB on Mn and 1.4 μB on Fe)", "energy_meV_per_magnetic_atom": 0}]}, "structure": {"cell": {"a": 4.866, "c": 7.928}, "sites": [["Ta", "1a", 0, 0, 0], ["Ta", "1a", 0, 0, 0.3698], ["Ta", "1b", "1/3", "2/3", 0.5077], ["Mn", "1c", "2/3", "1/3", 0.425], ["Mn", "3d", 0.4952, 0.5048, 0.1764], ["Mn", "3d", 0.8382, 0.1618, 0.6817], ["Fe", "1c", "2/3", "1/3", 0.9314], ["Al", "1b", "1/3", "2/3", 0.8725]], "relaxed_in": "r²SCAN", "starting_structure": "a calculated one, made by putting other elements into a structure from the Materials Project or the Crystallography Open Database and relaxing it with the learned potential PET-OMat"}, "ground_state": {"method": "r²SCAN", "program": "dft", "energy_above_hull_meV_per_atom": 54}, "notes_on_the_results": {"notes": ["By their coarse meshes of k-points, the list's energies can be several meV off.", "Spins are opposed in 2/3 of the Mn2–Mn2 pairs at 2.36 Å and in 2/3 of the Mn3–Mn3 pairs at 2.36 Å.", "This is the lowest state found from 69 collinear starts. The list's distances and energies, per Mn or Fe atom, are from rougher runs with fewer k-points, on one structure close to the final one. With the two compared states relaxed and with the full k-points, this state lies 92 meV per Mn or Fe atom below the state whose large Mn and Fe spins are parallel. The list leaves out further states, from −18.8 up.", "By our own fit to the orders' energies, the couplings compete. So a non-collinear order, which this search leaves out, may be lower.", "In its magnetic order, a distortion strains the crystal by up to 1.0% and shifts atoms by up to 0.04 Å, which is averaged out in the structure that is given."]}}